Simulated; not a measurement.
{"formula": "Sr3OTe2", "space_group": "C2/c", "property": "effective masses", "method": {"name": "r²SCAN+rVV10 without spin–orbit coupling or phonons, as the bare bands' conductivity masses, averaged over each edge's carriers at 300 K", "program": "The DFT code and BoltzTraP2 26.3.1", "known_error": "In our tests against HSE06 with spin–orbit coupling, r²SCAN's mean masses were 8% off for the electrons of 12 semiconductors and 13% off for the holes of nine, which were mostly too light."}, "notes": ["A carrier's mass is the harmonic mean over directions.", "The distance to the next band is the least at one k-point, among the states within 0.1 eV of the edge.", "Spin–orbit coupling on its heavy atoms can change the masses markedly.", "The remaining notes are on the crystal's structure and ground state.", "The gap in r²SCAN+rVV10 is typically 20 to 30% too narrow, by our tests.", "With spin–orbit coupling a gap in r²SCAN+rVV10 is usually too narrow, so it needn't be nearer the real one than the gap without."], "caution": "The crystal's structure or ground state is in some doubt; see the notes after the results.", "values": {"electron_mass_mₑ": 0.91, "electron_masses_by_direction_mₑ": {"at 21° from the normal to the bc plane": 0.56, "at 2° from [10−1]": 0.84, "along b": 3.1}, "electron_density_of_states_mass_mₑ": 1.2, "effective_density_of_conduction_states_at_300_K_per_cm3": 3.2e+19, "conduction_bottom_at": "Γ", "distance_to_the_next_conduction_band_eV": 0.06, "hole_mass_mₑ": 1.6, "hole_masses_by_direction_mₑ": {"along b": 1.3, "at 3° from the normal to the bc plane": 1.4, "at 3° from c": 2.1}, "hole_density_of_states_mass_mₑ": 2.6, "effective_density_of_valence_states_at_300_K_per_cm3": 1.1e+20, "valence_top_at": "Γ", "distance_to_the_next_valence_band_eV": 0.0}, "structure": {"cell": {"a": 6.952, "b": 13.97, "c": 15.611, "beta": 93.66}, "sites": [["Sr", "4e", 0, 0, 0.25], ["Sr", "4e", 0, 0.4097, 0.25], ["Sr", "8f", 0.1991, 0.3351, 0.8656], ["Sr", "8f", 0.2405, 0.0954, 0.5403], ["O", "8f", 0.228, 0.4998, 0.836], ["Te", "8f", 0.2202, 0.2024, 0.3452], ["Te", "8f", 0.243, 0.1044, 0.9266]], "relaxed_in": "r²SCAN+rVV10", "starting_structure": "a calculated one from the Alexandria database"}, "ground_state": {"method": "r²SCAN+rVV10", "program": "dft", "energy_above_hull_meV_per_atom": 53, "magnetic_order": "none"}, "notes_on_the_results": {"notes": ["The remaining notes are on the crystal's structure and ground state.", "The ground state's band edges weren't searched for again with spin–orbit coupling, so its gap with that may be too wide."]}, "run_times": {"this_property": ["r²SCAN+rVV10 single point with band energies, 6 runs (24 atoms, 16 k-points): from 19 s (bands at 28 k-points) to 90 s (bands at 320 k-points) on 16 vCPUs (AMD EPYC), summing to 5.5 min.", "BoltzTraP2, band interpolation and Boltzmann transport (24 atoms, 9 bands, 659 irreducible k-points): 13 s on 4 vCPUs (AMD EPYC).", "Together these used 90 vCPU-minutes."]}}